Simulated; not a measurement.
{"formula": "ZrNb2Al4", "space_group": "I4/mmm", "property": "relaxed structure and formation energy", "method": {"name": "r²SCAN", "program": "dft", "known_error": "On alloys and other crystals with few anions or none in our tests, it missed measured formation enthalpies by 0.05 eV per atom and volumes by 1.5% on average. Its competing phases and elements may have used one too. Put on one zero, their energies agreed within 0.13 meV per atom in nine of ten, but about one magnetic run in fifty ended in another state."}, "notes": ["A learned potential took the relaxation's first steps, and DFT finished it. No distortion of lower symmetry was looked for, except any that an order of spins or orbitals brings, so the crystal may be unstable against one.", "The hull is built from a list of measured and predicted phases of these elements, in the same method. Most of those were relaxed by a learned potential and then loosely by DFT, which in a few left the potential's cell as it was.", "In our tests the cohesive energies of 22 transition metals missed by 0.4 eV per atom on average, and a compound carries its elements' errors in proportion.", "The states at the Fermi level are averaged over about 0.1 eV.", "The formation energy is relative to ω-Zr (lower in r²SCAN than its usual form), bcc Nb and fcc Al.", "Our list of phases has no other structure of this formula, so none was compared."], "structure": {"cell": {"a": 6.738, "c": 5.415}, "sites": [["Zr", "2a", 0, 0, 0], ["Nb", "4d", 0, 0.5, 0.25], ["Al", "8h", 0.3047, 0.3047, 0]], "relaxed_in": "r²SCAN", "before_relaxation": {"source": "a calculated one from the Alexandria database", "space_group": "I4/mmm", "cell": {"a": 6.746, "c": 5.465}, "sites": [["Zr", "2a", 0, 0, 0], ["Nb", "4d", 0, 0.5, 0.25], ["Al", "8h", 0.3041, 0.3041, 0]]}}, "values": {"formation_energy_eV_per_atom": -0.468, "energy_above_hull_meV_per_atom": 22, "cohesive_energy_eV_per_atom": 5.17, "band_gap_eV": 0.0, "states_at_fermi_level_per_eV_per_atom": 0.2, "unenhanced_sommerfeld_coefficient_mJ_per_K2_per_mol_of_atoms": 0.47, "density_g_per_cm3": 5.2, "volume_Å3_per_atom": 17.56, "magnetic_order": "none", "dimensions_of_bonding": 3, "is_polar": false, "nearest_neighbours_Å": {"Al–Al": 2.63, "Nb–Nb": 2.71, "Zr–Al": 2.9}, "neighbours": {"Zr": "12 Al (4 at 2.90 and 8 at 3.29 Å) and 8 Nb at 3.63 Å", "Nb": "2 Nb at 2.71 Å, 8 Al at 2.79 Å and 4 Zr at 3.63 Å", "Al": "4 Al (2 at 2.63 and 2 at 2.90 Å), 4 Nb at 2.79 Å and 3 Zr (1 at 2.90 and 2 at 3.29 Å)"}, "lowest_mixture_of_other_formulas": [{"formula": "ZrAl2", "space_group": "P6_3/mmc", "share_of_atoms": 0.429, "formation_energy_eV_per_atom": -0.607, "structure_is_from": "the Materials Project"}, {"formula": "Nb2Al", "space_group": "P4_2/mnm", "share_of_atoms": 0.343, "formation_energy_eV_per_atom": -0.349, "structure_is_from": "the Materials Project"}, {"formula": "NbAl3", "space_group": "I4/mmm", "share_of_atoms": 0.229, "formation_energy_eV_per_atom": -0.481, "structure_is_from": "the Materials Project"}], "energy_above_that_mixture_meV_per_atom": 22}, "notes_on_the_results": {"notes": ["The relaxed crystal is itself among the listed phases, one from Alexandria.", "No lower state came from starting with parallel or opposed spins.", "It has no gap, as the valence and conduction bands overlap, by at least 0.35 eV."]}, "run_times": {"relaxation_and_ground_state": ["The learned potential PET-MAD, first guess at the structure, which DFT may not use (7 atoms): 11 s on 4 vCPUs (Intel Xeon).", "r²SCAN single point, 8 runs: from 3 s (7 atoms, 256 k-points, light settings) to 24 s (7 atoms, 256 k-points, spin-polarised, light settings) on 4 vCPUs, summing to 84 s.", "r²SCAN single point (14 atoms, 128 k-points, spin-polarised, light settings): 6 s on 16 vCPUs (AMD EPYC).", "r²SCAN relaxation (7 atoms, 7×7×7 k-mesh, 5 steps): 11 s on 4 vCPUs (Intel Xeon 6975P-C).", "r²SCAN single point with band energies, 4 runs (7 atoms, 320 k-points): from 6 s (bands at 23 k-points) to 23 s (bands at 513 k-points) on 4 vCPUs, summing to 51 s.", "Together these used 12 vCPU-minutes."]}}